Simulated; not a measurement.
{"material": "amorphous B₀.₉Y₀.₁O₁.₅ on GaN", "family": "amorphous insulators on GaN and silicon carbide", "design": {"channel": "GaN", "host": "B", "guest": "Y", "share": 0.1, "nitrogen": 0}, "what": "band alignment of amorphous B₀.₉Y₀.₁O₁.₅ on GaN(0001)", "method": "The line-up is the mean of 10 stacks in r²SCAN, and the insulator's edges are the median of 6 vibrating cells in dielectric-dependent PBE0. All were quenched with the learned potential PET-MAD. The channel's edges are HSE06's, with spin–orbit coupling. The code is our DFT code, but for the channel's lattice and spin–orbit shift and the permittivity, which are VASP's. The interfaces are abrupt, with no interlayer. A stack has a gap if r²SCAN gives it over 0.3 eV at its one k-point. The others are averaged in, and the barriers are unsound if they are the majority. The optical permittivity is from r²SCAN in VASP.", "check_against_measurements": {"summary": "Barriers for holes were compared with 18 photoemission values from three groups, mostly of simple oxides on GaN. A change of insulator within one group's values was 0.63 eV off, against 1.03 eV for predicting no change, but among the metal oxides alone it was hardly better than predicting no change. Barriers for electrons failed the same check (1.6 eV off, no better than no change), and oxynitrides, the interface's own dipole and the other properties are unchecked.", "properties": {"barrier for holes": {"bar": "missed, with an error in a change of 0.63 eV, where 0.5 was allowed and predicting no change gives 1.03", "least_change_taken_as_resolved": "0.65 eV"}}, "failed": {"barrier for electrons": "an error in a change of 1.63 eV, against a bar of 0.50 and 1.60 for predicting no change"}}, "known_limit": "Against 12 measured cases on GaN and SiC, ten of this method's conduction edges were within about 0.8 eV, as often high as low. MgO's was about 3 eV too low, and that of an oxide of Al and Ti 1.5 eV too high. So a change in the barrier for electrons between insulators was no better than predicting none.", "caveats": ["By our own rule, a cell is partly crystallised if its cations' strongest Bragg peak is over half a perfect crystal's. Glassy ones have 0.15 to 0.4 of it, and some lie between.", "The hybrid's gaps of these glasses can miss those of real films by about 2 eV either way. Silica's is 9.9 eV against a measured 8.9 (Afanas'ev and Stesmans, 2000), and MgO's barriers on GaN are 2.3 eV for holes and 0.1 for electrons, against a measured 1.2 and 2.8 (Supardan and colleagues, 2019)."], "percent_of_stacks_with_a_gap": 100.0, "channel_gap_ev": 3.154, "values": {"electron_barrier_ev": 3.796, "hole_barrier_ev": 2.261, "insulator_gap_ev": 9.211, "density_g_cm3": 2.033, "optical_permittivity": 2.194}, "standard_errors_of_sampling": {"electron_barrier_ev": 0.23, "hole_barrier_ev": 0.248, "insulator_gap_ev": 0.206, "density_g_cm3": 0.064, "optical_permittivity": 0.052}, "partly_crystallised_but_counted_with_the_rest": {"stacks": "0 of 10", "cells_of_the_glass": "0 of 6"}, "definitions": "The barrier for holes is the channel's valence edge less the insulator's, and that for electrons is the insulator's conduction edge less the channel's. By our own rule, the glass's valence edge passes over one filled level for every 20 anions, which in oxides usually puts it 0.2 to 0.7 eV under the highest, and with nitrogen can put it further. Its conduction edge passes over up to as many empty levels that are spread over fewer than ten atoms.", "run_times": ["r²SCAN and HSE06 on the channel's crystal in our DFT code (4 atoms): 11 s on 16 vCPUs (Intel Xeon).", "melt, quench and vibrations of the glass with PET-MAD, 6 runs (125 atoms): 1,963 to 2,619 s each on 4 vCPUs (AMD EPYC).", "r²SCAN relaxation of the glass in our DFT code, 6 runs (125 atoms): 328 to 1,206 s each on 16 vCPUs (Intel Xeon).", "levels of the glass in our DFT code, once with HSE06 and twice with dielectric-dependent PBE0, 6 runs (125 atoms): 418 to 707 s each on 16 vCPUs (Intel Xeon).", "melt and quench of the insulator on the channel with PET-MAD, 10 runs (307 atoms): 665 to 2,679 s each on 16 vCPUs (AMD EPYC, Intel Xeon).", "r²SCAN relaxation of the stack in our DFT code, 10 runs (397 atoms): 357 to 1,214 s each on 16 vCPUs (Intel Xeon)."]}